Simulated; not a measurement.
{"formula": "Sr3As4", "space_group": "Fdd2", "property": "point defect", "of": {"defect": "O on As's site", "site": ["As", "16b", 0.0859, 0.3299, 0.4811]}, "method": {"name": "HSE06 supercell at one k-point, with the atoms held where r²SCAN+rVV10 left them after a search in PBEsol, and corrected for its size", "program": "VASP 6.6.1, with our DFT code for the band gap and the permittivities, and pydefect 0.10.1 for the correction", "known_error": "Twenty donors' levels were 0.13 eV from measured ones on average, but the eight deeper than 0.1 eV were 0.3 off and the worst 1.2."}, "notes": ["Charges from +1 to −1 were calculated, in a supercell of 56 atoms whose images lie 12.0 Å apart. There, at one mean-value k-point, away from Γ, VASP relaxed eleven defect structures with PBEsol, and then, with r²SCAN+rVV10, the best at each charge that the defect held. A relaxation stops, often at its first step in the second functional, once it is predicted to gain under 4 meV more in the first or 8 meV in the second, and that gain is counted. One that runs out of steps may have up to 50 meV left. The size correction (after Kumagai and Oba) uses a static permittivity of 13.5 to 18.7 by axis. Of two sites it is on the one that is lowest at a charge of +1, by 0.85 eV in PBEsol. Its other charges were started only there, and on another site its levels may differ.", "Only the nearest neighbours are listed, so longer bonds may be left out."], "caution": "Some of these results are doubtful; see the notes after them.", "structure": {"cell": {"a": 14.845, "b": 17.854, "c": 5.975}, "sites": [["Sr", "8a", 0, 0, 0], ["Sr", "16b", 0.002, 0.1672, 0.4745], ["As", "16b", 0.0859, 0.3299, 0.4811], ["As", "16b", 0.0859, 0.4978, 0.001]], "relaxed_in": "r²SCAN+rVV10", "starting_structure": "a measured one from the Crystallography Open Database"}, "values": {"host_band_gap_eV": 1.14, "stable_charges": null, "transition_levels": [{"charges": "+1/-1", "above_valence_band_eV": null, "below_conduction_band_eV": null}]}, "ground_state": {"method": "r²SCAN+rVV10", "program": "our DFT code", "energy_above_hull_meV_per_atom": 0, "magnetic_order": "none"}, "notes_on_the_results": {"notes": ["VASP then ran HSE06 on two of the defect's structures and on the perfect cell, with the atoms held. Those are the states that were stable in r²SCAN or might become so, and the hybrid hasn't tested any other charge. The valence-band top is the perfect cell's highest level, moved by r²SCAN's step from its k-point to the true top, and the gap of 1.1 eV is HSE06's by our DFT code.", "As the Fermi level rises through the gap, the defect's charge seems to go from +1 to −1. (+1/−1) isn't settled: at a charge of 0, the search for a trapped hole found only one that has at most a quarter of its orbital on any one atom, and whose depth this method can't give. Such a carrier can still be a small polaron that one atom shares with its neighbours. By r²SCAN or r²SCAN+rVV10, with the self-interaction taken out, most that we examined had over two thirds of their orbital on seven atoms. Whatever that state's energy, the charges +1 and −1 cross 0.50 eV above the valence-band top and 0.65 eV below the conduction-band bottom, so the acceptor level is at least that deep. The charge of +1 may not be stable at all, since the state at a charge of 0 may lie lower.", "Counting from the valence-band top, the study from r²SCAN+rVV10's energies, in the same gap, has (+1/−1) unsettled at 0.40 eV.", "At a charge of +1, it has 1 As at 1.87 Å, where As had 1 As at 2.47 Å, and lies 0.9 Å off the site. At a charge of −1, it has 4 Sr at 2.37 to 2.49 Å, where As had 1 As at 2.47 Å (of which 1 As is now 3.47 Å away), and lies 1.1 Å off the site, and one Sr atom has moved 1.2 Å towards the defect's site.", "The remaining notes are on the crystal's structure and ground state.", "At its size, the gap in r²SCAN+rVV10 is typically 20 to 40% too narrow, by our tests, and can be under half the real one."]}, "run_times": {"this_property": ["Our DFT code, r²SCAN single point, 2 runs (14 atoms): 14 s (24 k-points) and 41 s (160 k-points) on 4 vCPUs (AMD EPYC).", "Our DFT code, r²SCAN single point with band energies (14 atoms, 81 k-points, bands at 89 k-points): 86 s on 16 vCPUs (Intel Xeon).", "Our DFT code, r²SCAN single point with band energies, 2 runs (14 atoms): 36 s (75 k-points, bands at 4 k-points) and 38 s (81 k-points, bands at 18 k-points) on 4 vCPUs (AMD EPYC).", "Our DFT code, HSE06 single point with band energies (14 atoms, 45 k-points, bands at 3 k-points): 6.7 min on 16 vCPUs (Intel Xeon).", "Our DFT code, r²SCAN DFPT Γ-point phonons, permittivity and Born charges with their ground state (14 atoms, 81 k-points, further k-points of its own for the field's response): 3.0 min on 16 vCPUs (AMD EPYC).", "pydefect, finite-size charge corrections, 26 runs: 2 to 3 s each on 4 vCPUs, summing to 56 s.", "Its runs, timed or not, include those on the perfect crystal, and the semilocal search for the defect's structures."]}}